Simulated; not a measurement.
{"formula": "SrMoO3", "space_group": "P-1", "property": "phonon spectrum", "method": {"name": "harmonic phonons by finite displacements in r²SCAN+U", "program": "Our DFT code for the forces and phonopy 4.13 for the interpolation, with our own scripts for the force constants and sums", "known_error": "In our tests of r²SCAN, 11 of 136 crystals with a measured structure had an imaginary mode, and in 7 crystals whose lowest mode was at 20i to 73i cm⁻¹, VASP's lay within 9 cm⁻¹ of it."}, "notes": ["The force constants are from frozen waves at 8 distinct wavevectors, on a superlattice that is at least 11 Å across.", "The LO–TO splitting is from Born charges and ε∞ found by perturbation theory in our DFT code with PBEsol+U, on the crystal as relaxed in PBEsol+U, with a U of 4.38 eV on Mo, so the longitudinal modes and the highest frequency are less sure than the rest.", "The zone's boundary is listed only where a wave doubles the cell.", "The dispersion's lines are in the reciprocal axes of the conventional cell, and run from Γ up to the wave that doubles the primitive cell. A point with * is interpolated, which is least sure for the lowest branches, and can make a real mode imaginary. At ζ = 0 the longitudinal modes have their shift for that direction.", "A negative frequency is an imaginary one.", "Wavevectors q are in the reciprocal axes of the conventional cell.", "The remaining notes are on the crystal's structure and ground state.", "The gap in r²SCAN+U may be too narrow, but a U on Mo or W can also open a gap in a crystal that is really a metal.", "r²SCAN+U can choose the wrong magnetic order, or give one to a crystal that really has none.", "With a U, an order of the d orbitals can distort a crystal far more than it really does."], "caution": "Some of these results are doubtful; see the notes after them.", "structure": {"cell": {"a": 5.613, "b": 5.619, "c": 5.651, "alpha": 119.44, "beta": 91.23, "gamma": 118.53}, "sites": [["Sr", "2i", 0.2481, 0.4991, 0.7471], ["Mo", "1a", 0, 0, 0], ["Mo", "1f", 0.5, 0, 0.5], ["O", "2i", 0.2064, 0.9775, 0.271], ["O", "2i", 0.2263, 0.4911, 0.2843], ["O", "2i", 0.3131, 0.0542, 0.8034]], "relaxed_in": "r²SCAN+U (U = 2.7 eV on Mo)", "starting_structure": "a calculated one from the Alexandria database"}, "values": {"has_imaginary_modes": true, "most_imaginary_frequency_cm-1": -37, "most_imaginary_at": "q = (1/2, 0, 1/2)", "highest_frequency_cm-1": 770, "optical_frequencies_at_gamma_cm-1": [51, 64, 119, 121, 139, 141, 145, 154, 197, 257, 286, 296, 302, 309, 318, 327, 337, 338, 353, 389, 400, 540, 546, 582, 650, 651, 752], "frequencies_at_zone_boundary_cm-1": {"q = (1/2, 0, 1/2)": [-37, 88, 102, 114, 123, 127, 131, 145, 154, 185, 212, 223, 225, 252, 276, 276, 299, 321, 329, 338, 371, 392, 419, 455, 527, 541, 573, 652, 735, 749], "q = (1/2, 1/2, 1/2)": [76, 89, 100, 102, 106, 116, 131, 149, 163, 170, 237, 238, 245, 260, 265, 290, 306, 317, 335, 337, 391, 394, 402, 456, 529, 536, 563, 655, 720, 766], "q = (0, 0, 1/2)": [82, 86, 102, 102, 112, 115, 152, 163, 182, 183, 199, 208, 234, 234, 278, 289, 303, 304, 333, 333, 357, 360, 438, 441, 600, 600, 620, 622, 743, 745], "q = (0, 1/2, 1/2)": [84, 94, 101, 101, 120, 122, 150, 157, 184, 191, 217, 221, 240, 244, 275, 275, 289, 306, 336, 348, 358, 388, 414, 426, 597, 604, 623, 626, 738, 740], "q = (1/2, 0, 0)": [85, 90, 99, 105, 114, 121, 153, 155, 189, 191, 205, 217, 224, 234, 279, 281, 296, 321, 328, 339, 362, 391, 425, 428, 598, 602, 621, 624, 740, 742], "q = (0, 1/2, 0)": [85, 99, 101, 108, 110, 112, 134, 144, 168, 186, 222, 231, 236, 241, 254, 275, 289, 321, 330, 340, 373, 382, 418, 460, 531, 540, 572, 649, 736, 750], "q = (1/2, 1/2, 0)": [91, 99, 102, 106, 115, 117, 168, 172, 187, 190, 216, 220, 252, 258, 279, 282, 288, 292, 352, 355, 360, 362, 416, 419, 601, 605, 624, 627, 738, 741]}, "dispersion_cm-1": {"(ζ, 0, 0)": {"ζ = 0": [0, 0, 0, 51, 64, 121, 122, 139, 143, 145, 163, 197, 258, 286, 301, 306, 311, 322, 328, 337, 338, 389, 400, 411, 542, 563, 650, 651, 709, 752], "ζ = 1/4*": [61, 67, 99, 102, 113, 117, 134, 136, 146, 149, 159, 211, 254, 279, 282, 296, 300, 323, 331, 335, 351, 395, 405, 424, 560, 576, 642, 646, 718, 753], "ζ = 1/2": [85, 90, 99, 105, 114, 121, 153, 155, 189, 191, 205, 217, 224, 234, 279, 281, 296, 321, 328, 339, 362, 391, 425, 428, 598, 602, 621, 624, 740, 742]}, "(0, ζ, 0)": {"ζ = 0": [0, 0, 0, 51, 64, 121, 126, 139, 141, 145, 168, 197, 257, 286, 296, 304, 309, 318, 331, 337, 340, 389, 400, 409, 542, 580, 650, 651, 719, 752], "ζ = 1/4*": [65, 68, 92, 110, 118, 119, 127, 137, 141, 163, 175, 220, 245, 257, 278, 281, 298, 315, 325, 338, 360, 391, 408, 431, 539, 575, 600, 650, 737, 745], "ζ = 1/2": [85, 99, 101, 108, 110, 112, 134, 144, 168, 186, 222, 231, 236, 241, 254, 275, 289, 321, 330, 340, 373, 382, 418, 460, 531, 540, 572, 649, 736, 750]}, "(0, 0, ζ)": {"ζ = 0": [0, 0, 0, 51, 64, 119, 121, 139, 145, 145, 165, 197, 258, 286, 298, 302, 309, 320, 332, 337, 351, 389, 400, 408, 546, 555, 650, 651, 718, 752], "ζ = 1/4*": [55, 65, 99, 107, 112, 117, 131, 134, 141, 151, 160, 206, 243, 286, 293, 296, 298, 318, 320, 341, 347, 377, 421, 427, 562, 571, 643, 645, 725, 754], "ζ = 1/2": [82, 86, 102, 102, 112, 115, 152, 163, 182, 183, 199, 208, 234, 234, 278, 289, 303, 304, 333, 333, 357, 360, 438, 441, 600, 600, 620, 622, 743, 745]}}, "density_of_states": {"bin_width_cm-1": 40, "percent_of_modes": [0, 2, 16, 9, 8, 7, 7, 10, 9, 5, 5, 1, 0, 3, 5, 3, 2, 0, 6, 0], "percent_imaginary": "<0.1"}, "mean_frequency_cm-1": null, "zero_point_energy_meV_per_atom": null, "vibrational_entropy_J_per_K_mol_atoms": null, "isochoric_heat_capacity_J_per_K_mol_atoms": null}, "ground_state": {"method": "r²SCAN+U", "program": "our DFT code", "energy_above_hull_meV_per_atom": 0, "magnetic_order": "antiferromagnetic"}, "notes_on_the_results": {"notes": ["There are imaginary modes at 1 of the 8 wavevectors that were calculated. The lowest calculated mode is 37i cm⁻¹ at q = (1/2, 0, 1/2). It has 60% of its kinetic energy on O and 40% on Sr. O moves furthest. So the crystal would distort at 0 K, unless zero-point motion prevents it. Heat can make such a structure stable, which harmonic phonons can't show.", "The optical frequencies at Γ are without the shift of the longitudinal modes, which takes none above the highest.", "The sums over the modes don't count as values, since they need every mode to be real. With every imaginary mode taken as a real one of the same size, the sums over the zone give a mean frequency of 315 cm⁻¹, a zero-point energy of 58.7 meV per atom, and at 298 K an entropy of 22.4 and a heat capacity of 20.1 J/(K·mol of atoms). The lowest gap in the spectrum runs from 460 to 527 cm⁻¹.", "The forces are those of its calculated antiferromagnetic order at 0 K.", "Its d or f orbitals are ordered, and how its modes split depends on which of their states the search found.", "The remaining notes are on the crystal's structure and ground state.", "The crystal's relaxation began in space group C2/m with 10 atoms in the primitive cell, and didn't keep that symmetry."]}, "run_times": {"this_property": ["Our DFT code, r²SCAN+U single point, 151 runs (spin-polarised): from 16 s (20 atoms, 96 k-points) to 70 s (40 atoms, 48 k-points) on 16 vCPUs (AMD EPYC), summing to 1.9 h.", "Our DFT code, PBEsol+U single point, 4 runs (20 atoms, spin-polarised): from 5 s (24 k-points, light settings) to 12 s (36 k-points) on 4 vCPUs (AMD EPYC), summing to 34 s.", "Our DFT code, PBEsol+U search for the lowest filling of the orbitals, 2 runs (20 atoms, 12 k-points, spin-polarised, light settings): 4 to 29 s each on 4 vCPUs (AMD EPYC).", "Our DFT code, PBEsol+U relaxation, 2 runs (20 atoms, spin-polarised): 17 s (36 k-points, 12 steps) and 29 s (150 k-points, 2 steps) on 16 vCPUs (AMD EPYC).", "Our DFT code, PBEsol+U single point with band energies, 2 runs (20 atoms, 150 k-points, spin-polarised): 24 s (bands at 81 k-points) and 32 s (bands at 148 k-points) on 16 vCPUs (AMD EPYC).", "Our DFT code, PBEsol+U DFPT permittivity and Born charges with their ground state (20 atoms, 96 k-points, 384-point k-mesh for the field's response in a reduced basis, spin-polarised): 5.2 min on 32 vCPUs (AMD EPYC).", "phonopy, phonon spectrum and thermal properties from given force constants (10 atoms): 7 s on 4 vCPUs (Intel Xeon).", "phonopy, phonon density of states from given force constants (10 atoms): 4 s on 4 vCPUs (Intel Xeon).", "phonopy, phonon dispersion from given force constants (10 atoms): 2 s on 4 vCPUs (Intel Xeon).", "Together these used 33 vCPU-hours."]}}